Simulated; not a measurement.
{"material": "amorphous SiO₂/largely crystalline HfO₂ with an oxide layer of 50% Ba and 50% V", "family": "dipole layers between amorphous silica and largely crystalline hafnia", "design": {"dopant": "Ba", "codopant": "V", "share": 50}, "added_cations_1e14_per_cm2": {"Ba": 3.63, "V": 3.63}, "method": "Learned potentials made this structure. NEP89 quenched the two films, and PET-MAD relaxed them, and then, with every mass set to 25 u, melted the middle of the stack at 5000 K, held it at 3200 K for 4.5 ps, cooled it to 1400 K in 9 ps and then to 100 K, and relaxed it. r²SCAN at 500 eV (PAW, Γ point, dipole correction) then relaxed it for up to 12 steps, towards 0.12 eV/Å. Atoms tagged 0 stayed where the potentials put them, and those tagged 2 moved as one body. The undoped stacks' and crystalline oxides' values were calculated beforehand in the DFT code, with the same PAW files. A threshold shift is the vacuum step of a blank, which is the same stack with a layer of HfO₂, less this stack's.", "check_against_measurements": "This method missed its check: for six elements, differences between mean shifts were 0.32 V off, where 0.25 was allowed and predicting no change gives 0.44. That supports a large change's direction, and not its size. The other quantities are unchecked. No measured shift was compared for Ba. No measured shift was compared for V.", "limits": "There is no silicon channel, gate metal or fixed charge, and the layer was put at the interface by hand. The potentials have no explicit long-range electrostatics. PET-MAD's energies favour large dipoles more than r²SCAN's do, so it probably exaggerates differences between layers. The slab's free faces can set its gap. The melt's height is fixed by an assumed volume for each oxide, which the added thickness mostly repeats.", "note": "This is one small glass. Its step scatters from glass to glass by 0.6 to 1.2 V, depending on the layer, so only the mean of many is a prediction. A state's shares are as the DFT code divides it among the atoms, and another division would give other shares.", "zero_of_the_shifts": "The blank only adds HfO₂ to HfO₂, which should shift nothing, yet its vacuum step lies 0.26 ± 0.05 V from that of the stack with no layer, for an unknown cause. So the zero of these shifts is unsure by about that much, and those from the blank were mostly more negative than the measured ones.", "threshold_shift_of_all_cells_V": {"mean": -0.621, "standard_error": 0.083, "cells": 127, "mean_from_the_stack_with_no_layer": -0.362}, "r2SCAN": {"vacuum_step_hafnia_less_silica_eV": -1.523, "slab_gap_eV": 1.967, "highest_filled_state_shares": {"Si": 0.04, "O": 0.94, "Hf": 0.0, "V": 0.0, "Ba": 0.01}, "lowest_empty_state_shares": {"Si": 0.0, "O": 0.26, "Hf": 0.02, "V": 0.71, "Ba": 0.01}, "threshold_shift_V": -0.569, "largest_force_left_eV_per_angstrom": 0.117, "dopants": {"Ba": {"effective_coordination_number": 5.16, "oxygen_bond_angstrom": 2.644, "share_of_its_oxygens_on_Si": 0.37, "share_of_its_oxygens_on_Hf": 0.37}, "V": {"effective_coordination_number": 3.84, "oxygen_bond_angstrom": 1.736, "share_of_its_oxygens_on_Si": 0.12, "share_of_its_oxygens_on_Hf": 0.56}}, "Si_O_Si_bridges": 45, "oxygens_on_one_Si": 6, "O_O_bonds": 0}, "structure_from_the_learned_potentials": {"cell_angstrom": [10.5, 10.5, 30.0], "elements": "Si O Si Si Si O O O O Si O O Si O O O O O Si O O Si O O Si Si O Si O Si O O O O Si O O Si O Si O O O Si Si O Si Si Si O Si O O O Si O O O O O O O O Si O O O O O Si O O O Hf Hf Hf Hf Hf Hf O Hf O Hf O O O O O Hf Hf O O O O Hf O O O Hf O O O O O Hf O O O O Hf Hf Hf Hf O O O O O O O O Hf O Hf O O O Hf O O O O Hf O O O O Hf O Hf O O Hf O V O O O O V O O O Ba Ba Ba O O V O O O V O O Ba", "tags": "1111011000111011111000110010011000100100011110010011110001100100001101111212212111112121222112222111121212112122121122111121122111221122222212221111111111111111111111", "positions_angstrom": [[7.983, 8.992, 11.947], [5.73, 2.076, 17.181], [5.329, 8.743, 10.787], [2.157, 7.047, 9.526], [8.864, 7.868, 6.433], [9.53, 2.336, 12.34], [1.177, 5.765, 9.852], [5.533, 2.681, 6.77], [7.373, 4.471, 6.13], [2.384, 2.802, 8.986], [0.755, 0.558, 11.521], [9.406, 4.323, 10.358], [4.653, 4.73, 11.842], [10.433, 10.126, 8.661], [4.201, 9.636, 10.08], [9.017, 1.206, 9.961], [8.52, 8.214, 10.586], [3.04, 1.518, 9.677], [7.643, 7.504, 9.411], [9.747, 3.645, 5.482], [7.304, 3.575, 8.575], [9.928, 2.061, 5.862], [3.958, 3.262, 11.982], [8.876, 10.313, 12.223], [4.35, 5.27, 8.89], [6.373, 3.944, 7.281], [2.24, 7.8, 10.965], [0.784, 9.171, 7.649], [3.167, 4.187, 8.771], [0.175, 3.192, 13.166], [0.67, 4.404, 12.174], [6.188, 0.344, 5.752], [8.029, 0.079, 7.597], [1.421, 7.861, 8.335], [0.522, 4.469, 10.555], [2.064, 2.247, 7.523], [4.922, 0.519, 8.104], [4.578, 1.78, 12.186], [10.311, 8.581, 6.512], [8.949, 4.845, 6.263], [3.718, 6.763, 8.97], [1.452, 9.558, 16.499], [6.494, 9.584, 11.544], [8.458, 4.61, 9.096], [4.402, 0.672, 9.624], [1.906, 10.106, 6.966], [2.13, 1.106, 6.389], [9.681, 0.979, 11.443], [5.07, 1.144, 6.604], [5.334, 5.141, 7.622], [1.742, 0.63, 12.842], [4.632, 7.959, 12.023], [5.309, 1.408, 10.731], [7.685, 5.918, 9.593], [7.746, 10.481, 5.991], [3.649, 1.097, 5.806], [9.071, 6.394, 5.758], [5.11, 4.942, 10.269], [3.343, 5.7, 12.067], [9.815, 1.931, 7.491], [0.899, 1.515, 5.391], [3.295, 0.715, 12.402], [9.45, 4.824, 7.82], [9.256, 0.728, 8.43], [8.181, 7.773, 7.918], [7.981, 8.925, 5.552], [5.872, 5.015, 12.789], [8.654, 2.248, 17.308], [8.751, 1.072, 5.274], [3.152, 7.283, 12.224], [6.099, 7.919, 9.623], [1.09, 3.131, 9.872], [1.79, 8.973, 20.91], [7.042, 9.125, 24.297], [5.393, 7.415, 19.285], [8.792, 6.541, 23.198], [5.29, 1.289, 23.195], [3.536, 4.911, 20.551], [5.29, 6.538, 23.199], [7.103, 8.717, 18.978], [7.053, 4.804, 20.682], [5.221, 1.002, 21.016], [8.908, 2.241, 19.345], [0.15, 6.255, 19.047], [1.789, 10.42, 24.666], [8.796, 3.734, 20.739], [0.045, 5.132, 22.718], [1.78, 6.283, 21.044], [0.042, 9.128, 24.297], [1.79, 6.539, 23.202], [0.038, 10.382, 22.713], [1.824, 1.045, 20.971], [1.813, 3.771, 20.814], [3.539, 10.377, 22.711], [0.042, 3.876, 24.299], [7.042, 2.402, 22.907], [1.789, 2.726, 24.723], [5.303, 6.264, 21.021], [8.833, 7.56, 19.402], [3.977, 10.337, 16.321], [8.892, 6.285, 21.038], [8.792, 7.977, 24.724], [2.614, 7.674, 13.678], [5.29, 10.418, 24.668], [7.011, 10.148, 20.555], [0.042, 7.658, 22.907], [6.989, 3.892, 18.706], [5.338, 3.719, 20.737], [8.789, 10.418, 24.672], [3.499, 10.182, 20.582], [8.792, 1.29, 23.197], [3.542, 9.125, 24.296], [0.007, 10.123, 20.615], [1.791, 7.979, 24.726], [3.627, 0.991, 19.016], [3.052, 9.103, 18.695], [7.043, 10.375, 22.712], [3.54, 7.652, 22.91], [5.161, 8.979, 20.56], [7.071, 1.2, 19.28], [5.744, 6.416, 17.313], [5.247, 2.294, 19.226], [0.041, 2.41, 22.904], [1.804, 2.306, 19.278], [7.148, 4.292, 16.045], [7.042, 7.652, 22.908], [8.788, 5.168, 24.669], [1.744, 7.609, 19.421], [8.825, 0.991, 21.067], [0.133, 3.534, 18.919], [5.291, 2.726, 24.722], [3.537, 5.125, 22.716], [0.1, 4.886, 20.566], [3.52, 3.538, 18.98], [7.039, 5.126, 22.714], [3.54, 2.403, 22.908], [5.289, 5.167, 24.671], [3.54, 3.874, 24.299], [8.793, 2.726, 24.725], [1.788, 1.291, 23.194], [8.759, 8.992, 20.855], [5.291, 7.977, 24.722], [7.041, 3.874, 24.297], [1.791, 5.169, 24.678], [7.069, 5.39, 17.472], [10.085, 3.8, 14.516], [0.006, 8.737, 19.041], [5.546, 1.556, 13.392], [7.82, 8.104, 13.243], [1.571, 8.192, 15.081], [1.321, 2.088, 13.559], [7.502, 1.43, 15.198], [8.494, 6.294, 17.315], [8.06, 5.562, 13.372], [0.398, 5.256, 16.484], [5.748, 9.904, 14.307], [1.405, 10.026, 13.961], [1.904, 1.518, 17.294], [2.716, 10.423, 17.316], [2.154, 7.156, 16.268], [0.078, 7.582, 14.872], [0.008, 1.001, 19.142], [7.183, 2.486, 16.402], [3.524, 6.477, 19.169], [7.093, 6.261, 19.32], [10.262, 0.868, 15.61]]}, "structure_after_r2SCAN": {"cell_angstrom": [10.5, 10.5, 30.0], "elements": "Si O Si Si Si O O O O Si O O Si O O O O O Si O O Si O O Si Si O Si O Si O O O O Si O O Si O Si O O O Si Si O Si Si Si O Si O O O Si O O O O O O O O Si O O O O O Si O O O Hf Hf Hf Hf Hf Hf O Hf O Hf O O O O O Hf Hf O O O O Hf O O O Hf O O O O O Hf O O O O Hf Hf Hf Hf O O O O O O O O Hf O Hf O O O Hf O O O O Hf O O O O Hf O Hf O O Hf O V O O O O V O O O Ba Ba Ba O O V O O O V O O Ba", "tags": "1111011000111011111000110010011000100100011110010011110001100100001101111212212111112121222112222111121212112122121122111121122111221122222212221111111111111111111111", "positions_angstrom": [[8.13, 8.982, 11.888], [6.21, 2.522, 16.769], [5.402, 8.788, 10.848], [2.172, 7.062, 9.523], [8.864, 7.868, 6.433], [9.68, 2.363, 12.302], [1.178, 5.784, 9.799], [5.533, 2.681, 6.77], [7.373, 4.471, 6.13], [2.384, 2.802, 8.986], [0.885, 0.578, 11.501], [9.409, 4.336, 10.351], [4.707, 4.765, 11.864], [10.433, 10.126, 8.661], [4.279, 9.693, 10.149], [9.076, 1.229, 9.966], [8.611, 8.236, 10.504], [3.077, 1.548, 9.695], [7.657, 7.512, 9.401], [9.747, 3.645, 5.482], [7.304, 3.575, 8.575], [9.928, 2.061, 5.862], [4.082, 3.277, 12.027], [9.0, 10.319, 12.192], [4.35, 5.27, 8.89], [6.373, 3.944, 7.281], [2.269, 7.782, 10.985], [0.784, 9.171, 7.649], [3.167, 4.187, 8.771], [0.32, 3.249, 13.093], [0.734, 4.484, 12.099], [6.188, 0.344, 5.752], [8.029, 0.079, 7.597], [1.421, 7.861, 8.335], [0.531, 4.493, 10.493], [2.064, 2.247, 7.523], [4.922, 0.519, 8.104], [4.771, 1.815, 12.158], [10.311, 8.581, 6.512], [8.949, 4.845, 6.263], [3.718, 6.763, 8.97], [2.065, 10.022, 16.415], [6.613, 9.578, 11.593], [8.453, 4.614, 9.087], [4.448, 0.71, 9.631], [1.906, 10.106, 6.966], [2.13, 1.106, 6.389], [9.803, 0.996, 11.42], [5.07, 1.144, 6.604], [5.334, 5.141, 7.622], [1.935, 0.74, 12.761], [4.68, 7.964, 12.031], [5.418, 1.483, 10.654], [7.689, 5.924, 9.614], [7.746, 10.481, 5.991], [3.649, 1.097, 5.806], [9.071, 6.394, 5.758], [5.107, 4.967, 10.275], [3.384, 5.712, 12.146], [9.815, 1.931, 7.491], [0.899, 1.515, 5.391], [3.482, 0.769, 12.353], [9.45, 4.824, 7.82], [9.256, 0.728, 8.43], [8.181, 7.773, 7.918], [7.981, 8.925, 5.552], [5.938, 5.089, 12.774], [9.061, 2.975, 16.977], [8.751, 1.072, 5.274], [3.21, 7.303, 12.245], [6.134, 7.949, 9.666], [1.076, 3.13, 9.848], [2.309, 9.49, 20.174], [7.525, 9.636, 23.811], [5.735, 8.065, 18.803], [9.275, 7.052, 22.712], [5.772, 1.8, 22.71], [3.998, 5.428, 20.101], [5.773, 7.049, 22.714], [7.546, 9.34, 18.46], [7.45, 5.414, 20.176], [5.711, 1.533, 20.543], [9.432, 2.748, 18.961], [0.559, 6.739, 18.552], [2.272, 10.931, 24.181], [9.202, 4.312, 20.189], [0.528, 5.643, 22.233], [2.235, 6.812, 20.5], [0.524, 9.639, 23.812], [2.273, 7.05, 22.717], [0.52, 10.892, 22.228], [2.315, 1.533, 20.512], [2.279, 4.28, 20.386], [4.022, 10.888, 22.226], [0.524, 4.386, 23.814], [7.525, 2.913, 22.422], [2.271, 3.237, 24.238], [5.731, 6.806, 20.555], [9.263, 8.077, 18.893], [4.491, 10.901, 15.805], [9.335, 6.82, 20.546], [9.275, 8.488, 24.239], [2.645, 7.707, 13.712], [5.773, 10.929, 24.183], [7.51, 10.673, 20.082], [0.525, 8.169, 22.422], [7.142, 4.571, 18.205], [5.801, 4.238, 20.355], [9.272, 10.929, 24.187], [4.04, 10.63, 20.133], [9.275, 1.801, 22.712], [4.024, 9.636, 23.81], [0.514, 10.572, 20.103], [2.273, 8.49, 24.241], [4.135, 1.439, 18.572], [3.994, 9.466, 18.232], [7.526, 10.886, 22.226], [4.023, 8.162, 22.425], [5.731, 9.491, 20.255], [7.584, 1.789, 18.864], [6.144, 7.127, 16.782], [5.743, 2.854, 18.816], [0.523, 2.92, 22.419], [2.314, 2.814, 18.874], [7.461, 4.848, 15.596], [7.525, 8.163, 22.423], [9.271, 5.678, 24.184], [2.24, 8.058, 18.648], [9.354, 1.496, 20.61], [0.65, 4.016, 18.494], [5.774, 3.237, 24.236], [4.02, 5.636, 22.23], [0.576, 5.435, 20.099], [3.998, 4.002, 18.565], [7.521, 5.637, 22.228], [4.023, 2.914, 22.423], [5.772, 5.678, 24.186], [4.022, 4.385, 23.814], [9.275, 3.237, 24.24], [2.271, 1.802, 22.708], [9.236, 9.504, 20.361], [5.774, 8.488, 24.237], [7.524, 4.384, 23.812], [2.273, 5.68, 24.193], [7.381, 6.011, 16.988], [10.275, 3.868, 14.445], [0.418, 9.229, 18.498], [5.828, 1.602, 13.284], [8.066, 8.058, 13.161], [1.833, 8.592, 15.063], [1.523, 2.202, 13.44], [8.032, 1.939, 14.88], [8.874, 6.808, 16.867], [8.219, 5.508, 12.966], [0.651, 5.559, 16.167], [6.581, 10.192, 14.425], [1.647, 10.177, 13.942], [2.491, 2.044, 16.882], [3.396, 10.988, 16.962], [2.339, 7.648, 16.487], [0.296, 8.127, 15.011], [0.492, 1.466, 18.624], [7.616, 3.057, 16.0], [4.008, 6.896, 18.676], [7.471, 6.892, 18.83], [10.708, 1.25, 15.745]]}, "run_times": ["melt and quench of 2 cells with the learned potential PET-MAD, 64 runs (166 atoms): 2,913 to 5,235 s each on 4 vCPUs (AMD EPYC, Intel Xeon).", "r²SCAN relaxation, 128 runs (166 atoms): 122 to 1,188 s each on 16 vCPUs (AMD EPYC, Intel Xeon).", "HSE06 single point, 4 runs (166 atoms): 581 to 1,053 s each on 16 vCPUs (AMD EPYC)."]}